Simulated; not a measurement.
{"material": "A free film of polar orthorhombic (Pca2₁) HfO2 with (010) faces, 6 layers of cations thick, at its crystal's own lattice, with 1 × (H2O taken up) on each face of the cell", "series": ["A free film of polar orthorhombic (Pca2₁) HfO2 with (010) faces, 6 layers of cations thick, at its crystal's own lattice, with both faces ended alike. What changes is the ending.", "A free film of HfO2 with faces that come from the fluorite cube's {100}, 6 layers of cations thick, at its crystal's own lattice, with 1 × (H2O taken up) on each face of the cell. What changes is the phase and its face.", "A free film of a compound in the phase polar orthorhombic (Pca2₁) with (010) faces, 6 layers of cations thick, at its crystal's own lattice, with 1 × (H2O taken up) on each face of the cell. What changes is the compound.", "A free film of polar orthorhombic (Pca2₁) HfO2 with (010) faces, 6 layers of cations thick, at its crystal's own lattice, with n × (H2O taken up) on each face of the cell. What changes is the number n."], "method": "Plane-wave PAW DFT in VASP 6.6.1, with static nuclei and a 600 eV cutoff, on a neutral periodic film of Hf12O26H4 with 14 Å of vacuum and a dipole correction. It was cut from the crystal's r²SCAN+rVV10 structure (indexed on a cell of 5.225, 5.015 and 5.038 Å at 90.0°, 90.0° and 90.0°), with a face of 5.038 × 5.225 Å at 90.0°. Energies are on a 2×2 k-mesh that is shifted off Γ. Levels are on a 2×2 one with Γ, which can miss a band's edge, and so are HSE06's energies, as differences from r²SCAN+rVV10's. One-shot HSE06 is HSE06's energy and levels on r²SCAN+rVV10's orbitals, without self-consistency. There is no vibrational energy, substrate or electrode. The learned potential PET-MAD, with an electrostatic term of ours, relaxed 650 arrangements of a face on 2 cuts of the crystal, with the inside held, and then 64 whole films. It also relaxed 1 start made from the forms that like films take at another thickness or strain, in a smaller cell or in a like compound. With steps from PET-MAD, r²SCAN+rVV10 relaxed 3 structures, and this is the lowest that keeps the phase. The others ended +0.08 and +0.10 eV from it. No larger cell was searched, and no other phase unless this film or a like one fell into it. Every atom was free, with no symmetry. The other functionals' values are single points on that structure and on its crystal's. By our own marks, a film keeps its phase if at most a twentieth of its middle layers' bonds break, as few are new, and as vectors they lie within 0.35 Å of the crystal's on average. A bond that moves by over 1.2 Å counts as broken.", "known_errors": ["r²SCAN+rVV10's adsorption energies of water, with no vibrations, against 10 heats measured on oxides' powders: 39% off on average (our mark is 25%), and 10 are too large in size; the changes between them are 59% off (mark 50%), and 26 of 33 go the right way. This missed our marks.", "r²SCAN+rVV10's adsorption energies of water and ammonia, with no vibrations, against 6 from thermal desorption off single faces of TiO2 and MgO: 24% off on average (our mark is 25%), and 5 are too large in size; the changes between them are 40% off (mark 50%), and 6 of 6 go the right way. This met our marks.", "r²SCAN+rVV10's surface energies with water, against 7 measured on powders: 62% off on average (our mark is 25%), and 0 are too large in size; the changes between them are 92% off (mark 50%), and 13 of 17 go the right way. This missed our marks.", "The crystals' ionisation energies in HSE06, one-shot or self-consistent, against 9 from photoemission on oxides and GaN: 7% off on average (our mark is 10%), and 3 are too large in size; the changes between them are 71% off (mark 50%), and 24 of 27 go the right way. This missed our marks.", "A search with twice the effort, from another seed, found a lower form, by over 0.02 J/m², in 3 of 34 films with an ending or moved ions that keep their phase. The largest gain was 0.09 J/m², or 8% of their mean surface energy.", "The records give the forms so found, but a film with no such start may have missed as much.", "With hydrogen on the faces, the levels depend on which of several nearly tied arrangements is lowest. In 33 of our first 94 watered films with several forms, those within 0.1 eV of each other differed by over 0.5 eV in the vacuum's step, and by up to 1.9 eV, or 30% of an ionisation energy.", "In PBEsol, Quantum ESPRESSO's energies for each area differ from VASP's by 1.1% on average, in 82 of our bare films.", "On average over the 348 of our bare HfO2 films that had both, one-shot HSE06 differs from self-consistent HSE06 by 0.3% in the energy for each area, +0.05 eV (+0.6%) in the ionisation energy and +0.13 eV (+2.5%) in the gap.", "Another code, our DFT code, with its own PAW files, puts the polar, antipolar and tetragonal crystals' r²SCAN+rVV10 energies over the monoclinic's within 2.1 meV per cation of VASP's, and within 3.5%."], "doubts": ["Some of these results are doubtful; see the notes after them."], "thickness_at_the_crystal's_density_nm": 1.5, "r²SCAN+rVV10_phase": "Of the 40 bonds that its middle has as cut, it has broken 0, and it has made 0 new. As vectors they lie 0.04 Å from the crystal's. The coordination there is 6.9. So it keeps its phase.", "energies": {"about": "The film's energy over that of its crystal and the gases, for the area of its two faces, so it's their mean. The cell takes up 2 H2O, as free molecules at 0 K.", "surface_energy_J_per_m2": {"r²SCAN+rVV10": 1.03, "r²SCAN": 0.866, "PBEsol": 0.748, "LDA": 0.723, "one-shot HSE06": 0.821, "HSE06": 0.814, "spread_as_percent_of_the_main_value": 30}, "the_compound's_usual_phase": "monoclinic (P2₁/c)", "the_film's_energy_over_that_phase's_crystal_and_the_gases_meV_per_cation": {"r²SCAN+rVV10": 326.7, "r²SCAN": 298.9, "PBEsol": 264.8, "LDA": 246.4, "one-shot HSE06": 296.5, "HSE06": 295.2}, "its_own_crystal's_part_of_that_meV_per_cation": {"r²SCAN+rVV10": 44.8, "r²SCAN": 61.7, "PBEsol": 60.0, "LDA": 48.6, "one-shot HSE06": 71.9, "HSE06": 72.4}, "coverage": "3.80 × (H2O taken up) per nm²", "energy_of_the_change_from_the_bare_film_eV": {"for": "each (H2O taken up)", "r²SCAN+rVV10": -2.136, "r²SCAN": -1.994, "PBEsol": -1.918, "LDA": -2.314, "one-shot HSE06": -1.829, "HSE06": -1.831, "methods_agree_on_the_sign": "yes"}}, "r²SCAN+rVV10_stress": {"about": "The film's stress beyond its crystal's, as the mean of its two faces. It's positive where a face would shrink, and x is along the cell's first axis.", "surface_stress_N_per_m": {"xx": -2.95, "yy": 0.86, "xy": 0.0}}, "r²SCAN+rVV10_polarisation": {"cations'_mean_shift_against_the_anions_along_x_y_and_the_normal_A": {"in_the_crystal": [-0.287, 0.0, 0.0], "in_the_film's_middle": [-0.297, 0.0, 0.0]}, "about_that_shift": "The film's is the crystal's, plus the mean change in each middle cation's offset from the centre of the 8 anions that are its nearest in the unstrained crystal.", "that_shift_in_the_middle_along_the_crystal's_as_percent_of_it": 103}, "levels_eV": {"the_top's_vacuum_over_the_bottom's": {"r²SCAN+rVV10": -0.01, "r²SCAN": -0.01, "PBEsol": -0.01, "LDA": -0.01, "HSE06": -0.01}, "about_the_edges": "Against the vacuum beside each face. The film's own edges are its last filled and first empty levels, wherever in the film they lie. The crystal's edges are those of the bulk, placed by the mean potential at the middle layers' cations, so they leave out surface states and confinement.", "the_film's_own_edges": {"r²SCAN+rVV10": {"top": {"ionisation_energy": 6.81, "electron_affinity": 1.96}, "bottom": {"ionisation_energy": 6.82, "electron_affinity": 1.97}, "gap": 4.85}, "one-shot HSE06": {"top": {"ionisation_energy": 7.6, "electron_affinity": 1.47}, "bottom": {"ionisation_energy": 7.6, "electron_affinity": 1.47}, "gap": 6.13}, "HSE06": {"top": {"ionisation_energy": 7.61, "electron_affinity": 1.59}, "bottom": {"ionisation_energy": 7.61, "electron_affinity": 1.6}, "gap": 6.02}}, "the_crystal's_edges": {"r²SCAN+rVV10": {"top": {"ionisation_energy": 6.97, "electron_affinity": 1.96}, "bottom": {"ionisation_energy": 6.97, "electron_affinity": 1.96}, "gap": 5.01}, "one-shot HSE06": {"top": {"ionisation_energy": 7.72, "electron_affinity": 1.45}, "bottom": {"ionisation_energy": 7.73, "electron_affinity": 1.45}, "gap": 6.27}, "HSE06": {"top": {"ionisation_energy": 7.76, "electron_affinity": 1.58}, "bottom": {"ionisation_energy": 7.76, "electron_affinity": 1.58}, "gap": 6.18}}, "change_in_the_crystal's_ionisation_energy_from_the_bare_film_as_the_faces'_mean": {"r²SCAN+rVV10": -0.88, "one-shot HSE06": -0.89, "HSE06": -0.84, "methods_agree_on_the_sign": "yes"}}, "r²SCAN+rVV10_structure": {"about": "Coordinations are Hoppe's effective ones, with their weighted bond lengths. An anion's charge is Bader's, with its hydrogens'. A face's anions are those down to 1.2 Å under its outer layer of cations.", "space_group_within_0.05_A": "P2_1", "its_cut_leaves_two_like_faces": true, "the_crystal": {"coordination": 6.8, "bond_A": 2.131, "bader_charge_e": 2.66, "anions": ["4 O on 3 cations at 2.10 Å, -1.32 e", "4 O on 4 cations at 2.17 Å, -1.34 e"]}, "layers_of_cations_from_the_top": {"coordination": [6.1, 6.8, 6.9, 6.9, 6.8, 6.1], "bond_A": [2.097, 2.131, 2.134, 2.134, 2.131, 2.097], "bader_charge_e": [2.62, 2.65, 2.66, 2.66, 2.65, 2.62]}, "spacings_between_them_A": [2.293, 2.69, 2.317, 2.69, 2.294], "their_changes_from_the_crystal's_percent": [-1.5, 0.1, -0.5, 0.1, -1.5], "each_face's_anions_and_any_foreign_ones_inside": {"top": ["1 O on 2 cations at 1.97 Å, -1.22 e", "2 O on 4 cations at 2.19 Å, -1.36 e", "1 OH on 1 cation at 2.03 Å, -0.66 e", "1 OH on 2 cations at 2.09 Å, -0.66 e"], "bottom": ["1 O on 2 cations at 1.97 Å, -1.22 e", "2 O on 4 cations at 2.19 Å, -1.36 e", "1 OH on 1 cation at 2.03 Å, -0.66 e", "1 OH on 2 cations at 2.09 Å, -0.66 e"]}, "cell_A": [[5.038, 0.0, 0.0], [0.0, 5.225, 0.0], [0.0, 0.0, 31.4]], "fractional_positions": {"H": "0.1840 0.3652 0.7765; 0.3151 0.0159 0.7428; 0.8149 0.9819 0.2571; 0.6832 0.6326 0.2235", "O": "0.2592 0.3075 0.7501; 0.3985 0.8639 0.7286; 0.8974 0.6947 0.7280; 0.9810 0.2382 0.6681; 0.4795 0.2673 0.6670; 0.4841 0.7436 0.6520; 0.9850 0.7548 0.6489; 0.6089 0.1245 0.5924; 0.1050 0.3700 0.5919; 0.6092 0.6261 0.5675; 0.1129 0.8738 0.5668; 0.4886 0.2607 0.5071; 0.9888 0.2375 0.5068; 0.4888 0.7603 0.4932; 0.9886 0.7371 0.4929; 0.6128 0.1241 0.4332; 0.1091 0.3717 0.4325; 0.6049 0.6278 0.4081; 0.1087 0.8733 0.4076; 0.4848 0.2429 0.3510; 0.9839 0.2541 0.3479; 0.9793 0.7305 0.3329; 0.4808 0.7595 0.3319; 0.3975 0.3028 0.2720; 0.8985 0.1338 0.2713; 0.7585 0.6903 0.2499", "Hf": "0.2155 0.5486 0.6997; 0.7298 0.9509 0.6915; 0.7340 0.4619 0.6227; 0.2371 0.0406 0.6224; 0.2391 0.5345 0.5369; 0.7407 0.9642 0.5368; 0.2407 0.0337 0.4632; 0.7391 0.4633 0.4631; 0.7369 0.9573 0.3776; 0.2338 0.5359 0.3773; 0.2296 0.0468 0.3085; 0.7153 0.4491 0.3002"}}, "notes_on_the_results": {"doubts": ["The bare film that its change counts from is only metastable, 0.44 J/m² over one that has left the phase, in r²SCAN+rVV10."]}, "run_times": ["a crystal's r²SCAN+rVV10 relaxation in VASP, with steps from PET-MAD (12 atoms): 430 s on 8 vCPUs (AMD EPYC).", "a search of the faces with the learned potential PET-MAD, 7 runs (36 to 42 atoms): 121 to 389 s each on 16 vCPUs (AMD EPYC, Intel Xeon).", "a film's r²SCAN+rVV10 relaxation in VASP, with steps from PET-MAD, 13 runs (36 to 42 atoms): 285 to 872 s each on 16 vCPUs (AMD EPYC, Intel Xeon).", "relaxations with the learned potential PET-MAD, 10 runs (36 to 42 atoms): 26 to 92 s each on 8 vCPUs (AMD EPYC, Intel Xeon).", "a film's single points in VASP, in r²SCAN+rVV10, r²SCAN, PBEsol and the LDA, with Bader's charges by critic2, 2 runs (36 to 42 atoms): 494 to 632 s each on 16 vCPUs (AMD EPYC).", "a film's one-shot HSE06 single point in VASP, after one in r²SCAN+rVV10, 2 runs (36 to 42 atoms): 344 to 358 s each on 16 vCPUs (AMD EPYC, Intel Xeon).", "a film's HSE06 single point in VASP, after one in r²SCAN+rVV10, 2 runs (36 to 42 atoms): 1,395 to 2,574 s each on 32 vCPUs (AMD EPYC, Intel Xeon).", "a crystal's single points in VASP, in r²SCAN+rVV10, r²SCAN, PBEsol and the LDA, with Bader's charges by critic2, 2 runs (12 atoms): 212 to 257 s each on 8 vCPUs (AMD EPYC).", "a crystal's one-shot HSE06 single point in VASP, after one in r²SCAN+rVV10, 3 runs (12 atoms): 124 to 157 s each on 8 vCPUs (AMD EPYC).", "a crystal's HSE06 single point in VASP, after one in r²SCAN+rVV10 (12 atoms): 361 s on 16 vCPUs (AMD EPYC).", "a crystal's HSE06 single point in VASP, after one in r²SCAN+rVV10, 2 runs (12 atoms): 583 to 599 s each on 32 vCPUs (AMD EPYC).", "a crystal's r²SCAN+rVV10 relaxation in VASP, with steps from PET-MAD (12 atoms): 473 s on 16 vCPUs (AMD EPYC).", "a crystal's single points in VASP, in r²SCAN+rVV10, r²SCAN, PBEsol and the LDA, with Bader's charges by critic2 (12 atoms): 176 s on 16 vCPUs (AMD EPYC).", "a film's r²SCAN+rVV10 single point in VASP, as a triplet (36 atoms): 1,358 s on 16 vCPUs (AMD EPYC).", "a molecule's r²SCAN+rVV10 relaxation in VASP, and its single points in the other functionals (3 atoms): 457 s on 16 vCPUs (AMD EPYC)."]}